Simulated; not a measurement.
{"formula": "Ca6Zn5Si", "space_group": "Cmmm", "property": "electric field gradients and quadrupole couplings", "method": {"name": "r²SCAN", "program": "dft", "known_error": "In our tests on 74 crystals, 83 quadrupole couplings of various elements lay typically 10% from the measured ones, and within 25% four times in five, though small ones can be far off."}, "notes": ["The gradients are for atoms at rest. Vzz is the tensor's principal value of largest size. A coupling is the size of eQVzz/h, for the isotope's tabulated quadrupole moment Q (Stone, IAEA, INDC(NDS)-0833, 2021). A site's number counts its element's sites in the structure's order."], "caution": "Some of these results are doubtful; see the notes after them.", "structure": {"cell": {"a": 5.133, "b": 15.469, "c": 7.273}, "sites": [["Ca", "4k", 0, 0, 0.2548], ["Ca", "8n", 0, 0.3359, 0.2503], ["Zn", "2b", 0.5, 0, 0], ["Zn", "4i", 0, 0.168, 0], ["Zn", "4j", 0, 0.1732, 0.5], ["Si", "2c", 0.5, 0, 0.5]], "relaxed_in": "r²SCAN", "starting_structure": "a calculated one from the Alexandria database"}, "values": {"sites": {"Ca1": {"Vzz_1e21_V_per_m2": 0.48, "asymmetry": 0.68, "isotope": "43Ca", "quadrupole_coupling_size_MHz": 0.478, "highest_NQR_line_MHz": 0.097}, "Ca2": {"Vzz_1e21_V_per_m2": -0.73, "asymmetry": 0.6, "isotope": "43Ca", "quadrupole_coupling_size_MHz": 0.716, "highest_NQR_line_MHz": 0.148}, "Zn1": {"Vzz_1e21_V_per_m2": 4.22, "asymmetry": 0.07, "Vzz_axis": "along c", "isotope": "67Zn", "quadrupole_coupling_size_MHz": 12.4, "highest_NQR_line_MHz": 3.73}, "Zn2": {"Vzz_1e21_V_per_m2": -0.31, "asymmetry": 0.31, "Vzz_axis": "along c", "isotope": "67Zn", "quadrupole_coupling_size_MHz": 0.926, "highest_NQR_line_MHz": 0.273}, "Zn3": {"Vzz_1e21_V_per_m2": -1.85, "asymmetry": 0.24, "Vzz_axis": "along c", "isotope": "67Zn", "quadrupole_coupling_size_MHz": 5.47, "highest_NQR_line_MHz": 1.62}, "Si": {"Vzz_1e21_V_per_m2": -0.92, "asymmetry": 0.28}}}, "ground_state": {"method": "r²SCAN", "program": "dft", "energy_above_hull_meV_per_atom": 67, "magnetic_order": "none"}, "notes_on_the_results": {"notes": ["At Zn2, a coarser mesh of k-points changes the gradient by 13%.", "At Zn3, a coarser mesh of k-points changes the gradient by 9%.", "At Ca1, Ca2 and Si, a coarser mesh of k-points may change the gradient by up to a quarter, or by 0.04 × 10²¹ V/m² where it is small."]}, "run_times": {"this_property": ["r²SCAN single point with electric field gradients, 2 runs (12 atoms): 10 s (320 k-points) and 15 s (648 k-points) on 16 vCPUs (AMD EPYC)."]}}